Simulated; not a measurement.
{"formula": "Mn2Ni3Pd3", "space_group": "Pmmm", "property": "magnetic moments under pressure", "method": {"name": "r²SCAN, from cells of slightly less and more volume with the shape and atoms relaxed, at 0 K", "program": "dft", "known_error": "In our tests of r²SCAN on three strongly magnetic metals, the net moment's fall with pressure was within 12% of the measured one in two of them, but three times too small in YFe₂, and in 29 crystals whose d ln m/d ln V was 1 or more, another meta-GGA found no magnetic order in half, and typically differed by a factor of two in the rest."}, "notes": ["The remaining notes are on the crystal's structure and ground state.", "r²SCAN can give a metal moments that are too large, or that the real one lacks, and can choose the wrong order."], "structure": {"cell": {"a": 3.779, "b": 3.783, "c": 7.337}, "sites": [["Mn", "2q", 0, 0, 0.2433], ["Ni", "1b", 0.5, 0, 0], ["Ni", "2t", 0.5, 0.5, 0.2432], ["Pd", "1d", 0.5, 0, 0.5], ["Pd", "1e", 0, 0.5, 0], ["Pd", "1g", 0, 0.5, 0.5]], "relaxed_in": "r²SCAN", "starting_structure": "a calculated one from the Alexandria database"}, "values": {"log_moment_slope_with_log_volume": 0.43, "hydrostatic_bulk_modulus_GPa": 169}, "ground_state": {"method": "r²SCAN", "program": "dft", "energy_above_hull_meV_per_atom": 74, "magnetic_order": "ferromagnetic"}, "notes_on_the_results": {"notes": ["With 2% less and more volume (steps of 0.02 in ln V), and the shape and atoms relaxed, in the same magnetic order, the pressure changes by +3.55 and −3.22 GPa, which is a bulk modulus of 169 GPa. Each 1% of volume changes a by 0.35%, b by 0.30% and c by 0.34%.", "The integral of the spin density's size, which is 1.52 μB per atom, changes by −0.90% when squeezed and by +0.83% when stretched, so d ln m/d ln V is 0.43. The net moment changes by −0.098 and +0.090 μB per formula unit."]}, "run_times": {"this_property": ["r²SCAN relaxation in a fixed cell, 6 runs (8 atoms, 810 k-points, spin-polarised): from 29 s to 39 s (both of those: 3 steps) on 16 vCPUs (Intel Xeon), summing to 3.3 min."]}}